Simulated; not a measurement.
{"formula": "Ca2Pt2In3Ga", "space_group": "Cm", "property": "plasma frequency and Fermi velocity", "method": {"name": "r²SCAN", "program": "The DFT code and BoltzTraP2 26.3.1", "known_error": "In our tests on 28 metals, its plasma frequencies missed the measured ones by 13% in the median and were mostly too high, most of all in the magnets Fe and FeSn, at 1.7 and 2.6 times the measured."}, "notes": ["BoltzTraP2 interpolated the bands from 2360 irreducible k-points. The sums over the Fermi surface are at 300 K, without spin–orbit coupling. The plasma frequency is Drude's, unscreened. All electrons are taken to have one mean free path λ, which isn't calculated. Correlations that make electrons heavier are left out."], "structure": {"cell": {"a": 10.43, "b": 4.381, "c": 7.62, "beta": 90.83}, "sites": [["Ca", "2a", 0, 0, 0], ["Ca", "2a", 0.1386, 0, 0.5227], ["Pt", "2a", 0.2782, 0, 0.9879], ["Pt", "2a", 0.8486, 0, 0.5134], ["In", "2a", 0.4207, 0, 0.3027], ["In", "2a", 0.4337, 0, 0.7025], ["In", "2a", 0.71, 0, 0.1993], ["Ga", "2a", 0.7223, 0, 0.8091]], "relaxed_in": "r²SCAN", "starting_structure": "a calculated one from the Open Quantum Materials Database"}, "values": {"plasma_frequency_eV": 4.66, "rms_fermi_velocity_1e5_m_per_s": 6.72, "resistivity_times_mean_free_path_1e-16_ohm_m2": 16.1, "lowest_plasma_frequency_eV": 3.87, "highest_plasma_frequency_eV": 5.07, "resistivity_times_mean_free_path_along_best_axis_1e-16_ohm_m2": 13.9, "resistivity_times_mean_free_path_along_worst_axis_1e-16_ohm_m2": 21.2}, "ground_state": {"method": "r²SCAN", "program": "dft", "energy_above_hull_meV_per_atom": 10, "magnetic_order": "none"}, "notes_on_the_results": {"notes": ["The plasma frequency is 5.07 eV along b, 4.95 at 4° from the normal to the ab plane and 3.87 at 4° from a, with a root mean square of 4.66. On their own k-mesh, these sums have 0.40 states per eV and atom at the Fermi level.", "The resistivity times λ is 13.9 × 10⁻¹⁶ Ω m² along b, 15.0 at 4° from the normal to the ab plane and 21.2 at 4° from a, with a harmonic mean of 16.1."]}, "run_times": {"this_property": ["r²SCAN single point with band energies, 8 runs (8 atoms, 288 k-points): from 14 s (bands at 357 k-points) to 51 s (bands at 1,180 k-points) on 16 vCPUs (AMD EPYC), summing to 4.3 min.", "BoltzTraP2, band interpolation and Boltzmann transport, 4 runs (8 atoms, 5 bands): from 7 s (357 irreducible k-points) to 25 s (2,360 irreducible k-points) on 4 vCPUs (Intel Xeon), summing to 54 s.", "Together these used 72 vCPU-minutes."]}}